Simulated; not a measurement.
{"formula": "Na3SiH7", "space_group": "C2/m", "property": "effective masses", "method": {"name": "r²SCAN without spin–orbit coupling or phonons, as the bare bands' conductivity masses, averaged over each edge's carriers at 300 K", "program": "The DFT code and BoltzTraP2 26.3.1", "known_error": "In our tests against HSE06 with spin–orbit coupling, r²SCAN's mean masses were 8% off for the electrons of 12 semiconductors and 13% off for the holes of nine, which were mostly too light."}, "notes": ["A carrier's mass is the harmonic mean over directions.", "The distance to the next band is the least at one k-point, among the states within 0.1 eV of the edge.", "Coordinates of k are in the reciprocal axes of the conventional cell.", "The remaining notes are on the crystal's structure and ground state.", "The gap in r²SCAN is typically 20 to 30% too narrow, by our tests."], "values": {"electron_mass_mₑ": 0.48, "electron_masses_by_direction_mₑ": {"at 14° from [10−1]": 0.37, "along b": 0.43, "at 22° from the normal to the ab plane": 0.79}, "electron_density_of_states_mass_mₑ": 0.49, "effective_density_of_conduction_states_at_300_K_per_cm3": 8.7e+18, "conduction_bottom_at": "zone-boundary point k = (0, 0, 0.5)", "distance_to_the_next_conduction_band_eV": 1.98, "hole_mass_mₑ": 1.6, "hole_masses_by_direction_mₑ": {"at 2° from [101]": 1.2, "along b": 1.8, "at 15° from [10−1]": 1.9}, "hole_density_of_states_mass_mₑ": 1.6, "effective_density_of_valence_states_at_300_K_per_cm3": 5e+19, "valence_top_at": "zone-boundary point k = (1, 0, 0)", "distance_to_the_next_valence_band_eV": 0.77}, "structure": {"cell": {"a": 6.949, "b": 6.612, "c": 5.218, "beta": 93.39}, "sites": [["Na", "2a", 0, 0, 0], ["Na", "4f", 0.25, 0.25, 0.5], ["Si", "2b", 0, 0.5, 0], ["H", "2c", 0, 0, 0.5], ["H", "4i", 0.3748, 0, 0.2512], ["H", "8j", 0.1352, 0.3291, 0.1237]], "relaxed_in": "r²SCAN", "starting_structure": "a calculated one from the Alexandria database"}, "ground_state": {"method": "r²SCAN", "program": "dft", "energy_above_hull_meV_per_atom": 17, "magnetic_order": "none"}, "run_times": {"this_property": ["r²SCAN single point with band energies (11 atoms, 96 k-points, bands at 141 k-points): 12 s on 4 vCPUs (Intel Xeon).", "r²SCAN single point with band energies, 4 runs (11 atoms, 96 k-points): from 4 s (bands at 263 k-points) to 7 s (bands at 320 k-points) on 16 vCPUs (Intel Xeon), summing to 21 s.", "BoltzTraP2, band interpolation and Boltzmann transport (11 atoms, 2 bands, 660 irreducible k-points): 13 s on 4 vCPUs (Intel Xeon).", "Together these used 7.3 vCPU-minutes."]}}